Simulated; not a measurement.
{"formula": "Ba3MgNp2O9", "space_group": "C2", "property": "electric field gradients and quadrupole couplings", "method": {"name": "r²SCAN+U (U = 1 eV on Np)", "program": "dft", "known_error": "In our tests on 74 crystals, none a known magnet or with a U, 83 quadrupole couplings lay typically 10% from the measured ones, but small ones can be far off, and in four salts with nearly degenerate d orbitals Fe's Mössbauer splittings were mostly 1.6 to 3 times too large."}, "notes": ["The gradients are for atoms at rest. Vzz is the tensor's principal value of largest size. A coupling is the size of eQVzz/h, for the isotope's tabulated quadrupole moment Q (Stone, IAEA, INDC(NDS)-0833, 2021). A site's number counts its element's sites in the structure's order.", "Spin–orbit coupling is left out, which can move the gradients at and beside Np. In our tests it moved some heavy elements' by next to nothing, and Bi's in Bi₂Se₃ by over half.", "The gradients are those of the magnetic state, whose order, uneven filling of the orbitals or slight distortion can give a site a gradient or an asymmetry that the structure's symmetry forbids. Where it makes a site's atoms differ, the largest is given. An NQR line leaves out the hyperfine field of that order, which would split it.", "The remaining notes are on the crystal's structure and ground state.", "The ground state's moments on neptunium are the spins alone, without the orbital moments that spin–orbit coupling brings. The real moments on neptunium, and their order, may be quite different, or they may vanish.", "With spin–orbit coupling a gap in r²SCAN+U is usually too narrow, so it needn't be nearer the real one than the gap without.", "r²SCAN+U can choose the wrong magnetic order, or give one to a crystal that really has none."], "caution": "Some of these results are doubtful; see the notes after them.", "structure": {"cell": {"a": 10.405, "b": 6.033, "c": 7.409, "beta": 90.03}, "sites": [["Ba", "2a", 0, 0, 0], ["Ba", "4c", 0.1677, 0.5037, 0.3467], ["Mg", "2b", 0, 0.0034, 0.5], ["Np", "4c", 0.1664, 0.5008, 0.8225], ["O", "2a", 0, 0.4774, 0], ["O", "4c", 0.0827, 0.7662, 0.6728], ["O", "4c", 0.085, 0.2655, 0.6591], ["O", "4c", 0.167, 0.0138, 0.3335], ["O", "4c", 0.2486, 0.7263, 0.0113]], "relaxed_in": "r²SCAN+U (U = 1 eV on Np)", "starting_structure": "a calculated one from the Alexandria database"}, "values": {"sites": {"Ba1": {"Vzz_1e21_V_per_m2": -4.06, "asymmetry": 0.07, "isotope": "137Ba", "quadrupole_coupling_size_MHz": 23.1, "highest_NQR_line_MHz": 11.6}, "Ba2": {"Vzz_1e21_V_per_m2": 3.7, "asymmetry": 0.68, "isotope": "137Ba", "quadrupole_coupling_size_MHz": 21.1, "highest_NQR_line_MHz": 11.3}, "Mg": {"Vzz_1e21_V_per_m2": -0.092, "asymmetry": 0.5, "Vzz_axis": "at 43° to its shortest bond (to O)", "isotope": "25Mg", "quadrupole_coupling_size_MHz": 0.442, "highest_NQR_line_MHz": 0.127}, "Np": {"Vzz_1e21_V_per_m2": null}, "O1": {"Vzz_1e21_V_per_m2": 1.71, "asymmetry": 0.31, "isotope": "17O", "quadrupole_coupling_size_MHz": 1.06, "highest_NQR_line_MHz": 0.311}, "O2": {"Vzz_1e21_V_per_m2": 1.02, "asymmetry": 0.47, "isotope": "17O", "quadrupole_coupling_size_MHz": 0.632, "highest_NQR_line_MHz": 0.182}, "O3": {"Vzz_1e21_V_per_m2": 0.57, "asymmetry": 0.67, "isotope": "17O", "quadrupole_coupling_size_MHz": 0.355, "highest_NQR_line_MHz": 0.099}, "O4": {"Vzz_1e21_V_per_m2": 0.63, "asymmetry": 0.63, "isotope": "17O", "quadrupole_coupling_size_MHz": 0.388, "highest_NQR_line_MHz": 0.109}, "O5": {"Vzz_1e21_V_per_m2": 1.41, "asymmetry": 0.48, "isotope": "17O", "quadrupole_coupling_size_MHz": 0.871, "highest_NQR_line_MHz": 0.251}}}, "ground_state": {"method": "r²SCAN+U", "program": "dft", "energy_above_hull_meV_per_atom": 37, "magnetic_order": "antiferromagnetic"}, "notes_on_the_results": {"notes": ["In 10²¹ V/m², Vzz comes out as −7.58 (asymmetry 0.94) at Np. That isn't given as a value, since the f shell may be partly filled, and this calculation can't be relied on for which of its orbitals are filled.", "Where the asymmetry is near 1, Vzz's sign and axis say little.", "The remaining notes are on the crystal's structure and ground state.", "The crystal's relaxation began in space group P-3m1 with 15 atoms in the primitive cell, and didn't keep that symmetry.", "The electrons with a U may settle in several states, and this is the lowest that a search found in this cell. An order of f orbitals can distort a crystal far more here than it really does."]}, "run_times": {"this_property": ["r²SCAN+U single point with electric field gradients (30 atoms, 72 k-points, spin-polarised): 2.0 min on 16 vCPUs (AMD EPYC)."]}}